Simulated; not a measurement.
{"step": "WBr5* + H* → WBr4* + HBr*", "face": "W(110)", "about": "Part of a network of reactions for the thermal atomic layer deposition of W on itself. The slab was cut from the crystal at rev-vdW-DF2's lattice (a = 3.172 Å), and is 6.7 Å thick, with its lowest 50% of atoms held. In rev-vdW-DF2's tests of this slab with Cl, CO and an adatom, a finer k-mesh than the energies' moved an energy of adsorption by up to 0.04 eV (2.1%), a wider cell (where the site was the same) by 0.010 eV (0.5%), and more held layers by 0.02 eV (0.8%), where the percentages are of those energies' mean size.", "method": "Plane-wave PAW DFT in our DFT code. rev-vdW-DF2 made the structures and vibrations, from starts that learned potentials proposed, and r²SCAN+rVV10, optB88-vdW and RPBE are single points on those structures. optB88-vdW is close kin to rev-vdW-DF2, so their agreement shows little, and RPBE has no dispersion, so it binds large fragments too weakly. A star marks what is adsorbed. Each fragment is alone in its cell on a clean face, where a film that grows is crowded and rough. Energies are electronic, with no zero-point energy unless they say so. The slab is W64, with its lowest 32 atoms held, in a cell of 1.14 nm² by 25 Å, with a dipole correction. Its k-mesh is 3×3 for structures and 3×3 for energies, which are extrapolated from a Gaussian smearing of 0.2 eV. Each energy had a search for lower electronic states. rev-vdW-DF2's also tested for a magnet, and the other methods have spin only where it found one. Reactants and products are each at their lowest found, and apart, from runs that aren't among those timed here. For a metal complex that any cycle doses, a whole silane, H2, O2, O3 and N2O, that is only among the forms in which it lands from the gas.", "search": "The learned potential PET-MAD began 36 scans and 80 guesses with the bonds half made, and refined the lowest.", "known_errors": ["Against 9 binding energies of H, O and small molecules on Ru, Rh and Ir, derived from measurements, the mean absolute error was 0.33 eV (29% of the mean size) in rev-vdW-DF2, 0.49 (43%) in r²SCAN+rVV10, 0.33 (29%) in optB88-vdW and 0.29 (25%) in RPBE. In rev-vdW-DF2, all of them were too strong. RPBE's error is mostly that of NH₃ and two alkanes, which it binds too weakly or not at all. In rev-vdW-DF2, 7 differences between them of over 0.2 eV (0.61 on average) were 25% off, and 100% had the right sign. So rev-vdW-DF2 missed our pass mark (0.2 eV and 25%, with differences under 50% off and 85% right in sign). Trends between faces are barely tested. No measured case had a halogen, a precursor or a large ligand, or was on Mo or a compound.", "In all 26 whole reactions that were checked against tabulated enthalpies (of metal halides, carbonyls and RuO₄), all four methods put the way from the gaseous precursor to the film too far uphill, by a mean 1.6 to 1.9 eV a molecule (47% to 57% of the mean size). Their spread doesn't show this error, and how it's shared among the steps is unknown.", "A random 162 steps were searched again on PET-MAD alone, about three times as hard and from another seed. In rev-vdW-DF2 its top was over 0.1 eV lower (about 14% of a typical barrier) in 24, and that much higher in 11. Only 10 of the lower ones were converged saddles that lead to the products, and those were at most 0.5 eV lower.", "As a test of the program alone, VASP made r²SCAN+rVV10 single points on the same structures for 1099 steps of smaller fragments without spin. Its barriers differed from our DFT code's by a mean 0.004 eV (0.6% of their mean size), and by at most 0.03."], "outcome": "Its barrier is unknown, which doesn't show that the step is slow. The search with the potential found no path from these reactants to these products.", "reaction_energy_eV": {"rev-vdW-DF2": 1.37, "r²SCAN+rVV10": 1.55, "optB88-vdW": 1.34, "RPBE": 1.33, "range": "0.22 eV, 16% of their mean size (0.21 eV without RPBE)", "signs": "agree"}, "run_times": ["a search for a fragment's poses with the learned potential PET-MAD (70 atoms): 844 s on 16 vCPUs (Intel Xeon).", "a search for a step's saddles with the learned potential PET-MAD (71 atoms): 666 s on 16 vCPUs (AMD EPYC)."]}